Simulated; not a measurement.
{"subject": "ZnSe with N on 6.25% of the Se sites (1.4×10²¹ cm⁻³)", "series": ["Dopants on 6.25% of the Se sites of ZnSe (1.4×10²¹ cm⁻³)", "N on Se in ZnSe"], "host": {"name": "ZnSe", "space_group": "F-43m", "conventional_vectors_ang": {"a": [5.667, 0.0, 0.0], "b": [0.0, 5.667, 0.0], "c": [0.0, 0.0, 5.667]}, "about": "Its lattice was relaxed beforehand in our DFT code, with r²SCAN.", "conduction_edge_at": "Γ", "valence_edge_at": "Γ"}, "cell": {"about": "One neutral dopant in a periodic cell with the undoped lattice, so the dopants form an ordered array, all of them substitutional, with no pairs, clusters or compensating defects. It doesn't show whether so much can be dissolved, or how much of it would be active in a real sample. In particular, one neutral dopant can't form a negative DX centre by taking another's electron.", "formula": "Zn16Se15N", "nearest_dopants_apart_ang": 9.8, "vectors_ang": [[-5.667, 5.667, 5.667], [5.667, -5.667, 5.667], [5.667, 5.667, -5.667]]}, "structure": {"method": "r²SCAN in VASP 6.6.1 (our patched build), on a k-mesh of 3×3×3, through Γ, with our own optimiser. PBEsol first relaxed 6 starts with no symmetry in a cell of 64 atoms: the dopant on its site, with its neighbours moved out or in, with a bond broken in either of two ways, and shaken. r²SCAN then relaxed the lowest few there, each with the symmetry that it nearly had, and the best once more with no symmetry and a bond stretched. The lowest, and up to three others that might be lower at this concentration, were then relaxed in this cell. A form with less symmetry is taken only if it's lower by about 0.03 eV. In r²SCAN, a dopant whose valence differs from the replaced atom's began with a moment, and unless one is given lost it, or was lower without it. A hybrid's own relaxation, which wasn't run, might trap a carrier that this leaves free.", "site": "Se site, beside 4 Zn", "point_group": "-43m", "keeps_the_site's_symmetry": true, "dopant's_move_ang": 0.0, "bonds_ang": ["Zn 1.978", "Zn 1.978", "Zn 1.978", "Zn 1.978"], "the_replaced_atom's_bonds_ang": ["Zn 2.454", "Zn 2.454", "Zn 2.454", "Zn 2.454"], "atoms_near_the_dopant_ang": ["N 0.000 0.000 0.000", "Zn 1.142 -1.142 1.142", "Zn -1.142 -1.142 -1.142", "Zn 1.142 1.142 -1.142", "Zn -1.142 1.142 1.142", "Se 0.020 -2.774 2.774", "Se 0.020 2.775 -2.775", "Se -2.775 0.020 2.774", "Se 2.774 2.774 -0.020", "Se 2.774 -0.020 2.774", "Se -2.775 2.775 0.020", "Se -0.020 2.774 2.774", "Se -0.020 -2.774 -2.775", "Se 2.774 0.020 -2.775", "Se 2.774 -2.774 0.020", "Se -2.775 -0.020 -2.775", "Se -2.775 -2.774 -0.020"]}, "lattice_strain": {"method": "r²SCAN in VASP 6.6.1 (our patched build): the doped cell's stress, less the undoped cell's and corrected for the plane waves' cutoff and the forces left on its atoms, over the host's stiffness. This is the strain that would free the cell, to first order, averaged over the dopant's orientations. It includes the free carriers' own effect. The bands below are at the undoped lattice, and the gap's further change is the undoped host's under this strain, in r²SCAN.", "known_error": "Against measured lattices, for 17 dopants in Si, Ge, diamond, GaAs, GaSb and two oxides, the median error in the strain over the dopants' density was 0.25 Å³, or 9%, with every sign right, which passed our check. In those oxides, Nb's in SrTiO₃ was 1% too large, and Sn's in In₂O₃ 37% too small. It has no layered host.", "mean_linear_strain_percent": -1.316, "linear_strain_over_the_dopants'_density_ang3": -9.58, "gap's_further_change_eV": 0.169}, "bands": {"method": "Each method is a self-consistent run in VASP 6.6.1 (our patched build) on the structure above, with a Gaussian smearing of 0.08 eV and no spin–orbit coupling. Our own script unfolds its orbitals by projecting them on the host's Bloch states. A doped cell's band edge is where most of the weight of the host's edge state has gone, so the dopant's own states may lie in the gap beyond it. Where the dopant splits degenerate states, an edge or valley is the mean of those that fold onto one k-point of the cell. Changes are from the same cell with no dopant, and an edge's own shift is against the mean potential at the cores of the host's atoms beyond the dopant's neighbours. A share on an atom is that of the weight within all the atoms' spheres. Carriers count as free where over half of their orbital (or 35%, if that gives a whole number of them) lies on the host's few states nearest the edge, or nearly all on its nearest dozen, and the edge itself holds some. Two filled orbitals that share one such state evenly count as one. The plane waves reach 430 eV, with the PAW files N_GW, Se_GW and Zn_GW. The undoped host's Fermi surface for that many carriers comes from fine k-meshes of its primitive cell, in the same method, at 0 K, and gives the rigid bands' values. The unfolded band's shift and slope at 4 pairs of k-points then give the values with the dopant, and those with the same carriers in a uniform background in its place. Those points lie away from the array's Bragg planes, on HSE06's surface for the nearest of 0.5, 1, 2 or 3 carriers in the cell. An ordered array also slows an orbital just by mixing in the host's states that it folds nearby, as a random alloy wouldn't. So the slope is divided by that which the same mixture of up to 14 of the nearest would have in the rigid bands. The Fermi level and the edges keep the array's repulsion between those states, except among nearly level ones, whose mean is taken. The optical mass is ne²/ε₀ωp², with ωp unscreened, so a measured plasma edge lies lower by about √ε∞. It has no enhancement by phonons. None of these functionals has the carriers' dynamical screening, which narrows a real doped crystal's gap, and only the hybrid has part of their exchange. The absorption edge is the lowest vertical transition that the carriers don't block, whether or not it's allowed, with no excitons or band tails. The band that holds no carriers is taken to shift as its edge does. The array folds host states near the valence edge onto each other, and the dopant's self-consistent potential mixes them. The scattering potential is the root-mean-square matrix element between those that first become nearly level, about 0.21 eV from the edge and 0.78 Å⁻¹ apart, times the cell's volume. Where a second band is nearly level at the same wavevector, the mean includes the element with it too, which may be zero by symmetry. In the Born approximation the rate of scattering between them goes as its square. It isn't a mobility, and says nothing of scattering between other states. It's left out where the dopant mixes them strongly with further levels.", "known_error": "The masses missed our check against measured plasma energies: for 10 pairs of host and dopant, HSE06's median error was 32%, and the meta-GGAs' 19 to 34%. In HSE06, Mo in In₂O₃ got no mass, and counts as a miss. P in Ge was within 1%, Sn in In₂O₃ about 10% too light, C in GaAs 45% too heavy, and Nb in SrTiO₃ 65% too light. Two labs' masses for Al in ZnO themselves differ by a factor of 1.8. The rise of the absorption edge, or of the Fermi level over the valence edge, missed our check: for 10 donors in oxides and GaN, HSE06's was always above the measured one, by a median of 0.24 eV, or 82%, and the meta-GGAs' by 0.23 to 0.29 eV. It had the right order in 39 of the 41 pairs of one lab's samples that differ by over 0.05 eV. The gap's narrowing by carriers missed our check: for Si in β-Ga₂O₃ and Zn in GaAs, HSE06 gave only about 12% of that inferred from measurements, and the meta-GGAs about 5%. In our tests on F in ZnO and Al in Si, a cutoff of 620 eV with finer grids moved the meta-GGAs' change of gap, Fermi level and mass by at most 1%. For Al in 54 atoms of Si, a finer k-mesh moved HSE06's by 3%, 1% and under 1%. The array's shape matters. For 147 dopants in two shapes of cell, scaled to one concentration, r²SCAN's change of gap differed by a median of 0.012 eV (28% of it), and for one in ten by over 0.04 eV, or more than its own size. Between two shapes of cell, for 120 donors and acceptors in r²SCAN, the dopant's effect on the Fermi level differed by a median of 0.006 eV (2% of its depth), and for one in ten by over 0.04 eV (9%). Its effect on the mass differed by under 4% of the mass for nine in ten. ", "HSE06, a screened hybrid": {"k_mesh": "2×2×2, shifted off Γ", "spin": "It was run without spin.", "outcome": "Each dopant gives 1 free hole to the host's valence band, or 1.4×10²¹ cm⁻³.", "undoped_gap_eV": 2.377, "gap_change_eV": -0.272, "conduction_edge": {"shift_eV": -0.204, "weight_kept_percent": 94, "on_the_dopant_percent": 4.3}, "valence_edge": {"shift_eV": 0.068, "weight_kept_percent": 93, "on_the_dopant_percent": 4.8}, "free_holes": {"with_the_dopant": {"fermi_level_below_the_valence_edge_eV": 0.219, "fermi_level_below_the_conduction_edge_eV": 2.324, "optical_mass_in_electron_masses": 0.726, "unscreened_plasma_energy_eV": 1.62}, "undoped_in_a_uniform_background": {"gap_change_eV": 0.0, "fermi_level_below_the_valence_edge_eV": 0.238, "absorption_edge's_rise_eV": 0.43, "optical_mass_in_electron_masses": 0.685, "unscreened_plasma_energy_eV": 1.66}, "undoped_with_rigid_bands": {"fermi_level_below_the_valence_edge_eV": 0.231, "absorption_edge's_rise_eV": 0.424, "optical_mass_in_electron_masses": 0.687, "unscreened_plasma_energy_eV": 1.66, "states_at_the_fermi_level_per_eV_cm3": 9.2e+21}}, "band_at_the_fermi_surface": {"slope_over_the_undoped_band's": 0.95, "at_each_pair_of_k_points": [0.96, 0.95, 0.94, 0.94], "with_only_the_seven_nearest_put_down_to_the_array": 0.94, "with_the_array's_own_slowing": 0.94, "weight_kept_percent": 93, "on_the_dopant_percent": 4.2, "mostly_in_its_shell": "p", "on_the_replaced_atom_when_undoped_percent": 5.0}, "scattering_potential_for_holes_eV_ang3": 14.0}, "r²SCAN, a meta-GGA": {"k_mesh": "6×6×6, shifted off Γ", "spin": "It was run without spin.", "outcome": "Each dopant gives 1 free hole to the host's valence band, or 1.4×10²¹ cm⁻³.", "undoped_gap_eV": 1.85, "gap_change_eV": -0.248, "conduction_edge": {"shift_eV": -0.221, "weight_kept_percent": 93, "on_the_dopant_percent": 4.5}, "valence_edge": {"shift_eV": 0.027, "weight_kept_percent": 92, "on_the_dopant_percent": 5.4}, "free_holes": {"with_the_dopant": {"fermi_level_below_the_valence_edge_eV": 0.205, "fermi_level_below_the_conduction_edge_eV": 1.807, "optical_mass_in_electron_masses": 0.765, "unscreened_plasma_energy_eV": 1.57}, "undoped_in_a_uniform_background": {"gap_change_eV": 0.037, "fermi_level_below_the_valence_edge_eV": 0.223, "absorption_edge's_rise_eV": 0.451, "optical_mass_in_electron_masses": 0.718, "unscreened_plasma_energy_eV": 1.62}, "undoped_with_rigid_bands": {"fermi_level_below_the_valence_edge_eV": 0.225, "absorption_edge's_rise_eV": 0.415, "optical_mass_in_electron_masses": 0.71, "unscreened_plasma_energy_eV": 1.63, "states_at_the_fermi_level_per_eV_cm3": 9.5e+21}, "rigid_bands'_change_with_spin_orbit_coupling": {"fermi_level's_depth_eV": 0.102, "optical_mass_percent": 27}}, "band_at_the_fermi_surface": {"slope_over_the_undoped_band's": 0.93, "at_each_pair_of_k_points": [0.93, 0.93, 0.93, 0.93], "with_only_the_seven_nearest_put_down_to_the_array": 0.93, "with_the_array's_own_slowing": 0.92, "weight_kept_percent": 93, "on_the_dopant_percent": 5.1, "mostly_in_its_shell": "p", "on_the_replaced_atom_when_undoped_percent": 4.8}, "scattering_potential_for_holes_eV_ang3": 4.0}, "TASK, a meta-GGA made for band gaps": {"k_mesh": "6×6×6, shifted off Γ", "spin": "It was run without spin.", "outcome": "Each dopant gives 1 free hole to the host's valence band, or 1.4×10²¹ cm⁻³.", "undoped_gap_eV": 2.808, "gap_change_eV": -0.311, "conduction_edge": {"shift_eV": -0.278, "weight_kept_percent": 91, "on_the_dopant_percent": 5.2}, "valence_edge": {"shift_eV": 0.033, "weight_kept_percent": 92, "on_the_dopant_percent": 5.7}, "free_holes": {"with_the_dopant": {"fermi_level_below_the_valence_edge_eV": 0.208, "fermi_level_below_the_conduction_edge_eV": 2.705, "optical_mass_in_electron_masses": 0.765, "unscreened_plasma_energy_eV": 1.57}, "undoped_in_a_uniform_background": {"gap_change_eV": 0.046, "fermi_level_below_the_valence_edge_eV": 0.226, "absorption_edge's_rise_eV": 0.454, "optical_mass_in_electron_masses": 0.717, "unscreened_plasma_energy_eV": 1.63}, "undoped_with_rigid_bands": {"fermi_level_below_the_valence_edge_eV": 0.228, "absorption_edge's_rise_eV": 0.409, "optical_mass_in_electron_masses": 0.71, "unscreened_plasma_energy_eV": 1.63, "states_at_the_fermi_level_per_eV_cm3": 9.3e+21}}, "band_at_the_fermi_surface": {"slope_over_the_undoped_band's": 0.93, "at_each_pair_of_k_points": [0.93, 0.93, 0.93, 0.93], "with_only_the_seven_nearest_put_down_to_the_array": 0.93, "with_the_array's_own_slowing": 0.92, "weight_kept_percent": 92, "on_the_dopant_percent": 5.8, "mostly_in_its_shell": "p", "on_the_replaced_atom_when_undoped_percent": 4.8}, "scattering_potential_for_holes_eV_ang3": 2.0}, "LAK, a meta-GGA made for gaps and bonding": {"k_mesh": "6×6×6, shifted off Γ", "spin": "It was run without spin.", "outcome": "Each dopant gives 1 free hole to the host's valence band, or 1.4×10²¹ cm⁻³.", "undoped_gap_eV": 2.324, "gap_change_eV": -0.301, "conduction_edge": {"shift_eV": -0.258, "weight_kept_percent": 92, "on_the_dopant_percent": 4.7}, "valence_edge": {"shift_eV": 0.043, "weight_kept_percent": 92, "on_the_dopant_percent": 5.9}, "free_holes": {"with_the_dopant": {"fermi_level_below_the_valence_edge_eV": 0.201, "fermi_level_below_the_conduction_edge_eV": 2.224, "optical_mass_in_electron_masses": 0.791, "unscreened_plasma_energy_eV": 1.55}, "undoped_in_a_uniform_background": {"gap_change_eV": 0.025, "fermi_level_below_the_valence_edge_eV": 0.219, "absorption_edge's_rise_eV": 0.427, "optical_mass_in_electron_masses": 0.741, "unscreened_plasma_energy_eV": 1.6}, "undoped_with_rigid_bands": {"fermi_level_below_the_valence_edge_eV": 0.22, "absorption_edge's_rise_eV": 0.403, "optical_mass_in_electron_masses": 0.734, "unscreened_plasma_energy_eV": 1.61, "states_at_the_fermi_level_per_eV_cm3": 9.7e+21}}, "band_at_the_fermi_surface": {"slope_over_the_undoped_band's": 0.93, "at_each_pair_of_k_points": [0.93, 0.93, 0.93, 0.93], "with_only_the_seven_nearest_put_down_to_the_array": 0.93, "with_the_array's_own_slowing": 0.92, "weight_kept_percent": 92, "on_the_dopant_percent": 6.0, "mostly_in_its_shell": "p", "on_the_replaced_atom_when_undoped_percent": 4.8}, "scattering_potential_for_holes_eV_ang3": 2.0}}, "run_times": ["PBEsol relaxation of a doped cell in VASP, 6 runs (64 atoms): 606 to 1,410 s each on 8 vCPUs (AMD EPYC, Intel Xeon).", "r²SCAN relaxation of a doped cell in VASP, 2 runs (64 atoms): 1,785 to 5,224 s each on 32 vCPUs (AMD EPYC).", "r²SCAN relaxation of a doped cell in VASP (32 atoms): 983 s on 8 vCPUs (AMD EPYC).", "r²SCAN bands of the doped cell in VASP (32 atoms): 711 s on 16 vCPUs (AMD EPYC).", "r²SCAN stress of the doped cell in VASP (32 atoms): 1,076 s on 16 vCPUs (AMD EPYC).", "r²SCAN stress of the undoped cell in VASP (32 atoms): 493 s on 16 vCPUs (AMD EPYC).", "r²SCAN bands of the undoped cell in VASP (32 atoms): 495 s on 32 vCPUs (AMD EPYC).", "r²SCAN bands of the undoped cell with carriers in a uniform background in VASP (32 atoms): 381 s on 32 vCPUs (AMD EPYC).", "TASK bands of the doped cell in VASP (32 atoms): 907 s on 16 vCPUs (AMD EPYC).", "TASK bands of the undoped cell in VASP (32 atoms): 371 s on 32 vCPUs (AMD EPYC).", "TASK bands of the undoped cell with carriers in a uniform background in VASP (32 atoms): 654 s on 32 vCPUs (AMD EPYC).", "LAK bands of the doped cell in VASP (32 atoms): 715 s on 16 vCPUs (AMD EPYC).", "LAK bands of the undoped cell in VASP (32 atoms): 304 s on 32 vCPUs (AMD EPYC).", "LAK bands of the undoped cell with carriers in a uniform background in VASP (32 atoms): 801 s on 32 vCPUs (Intel Xeon).", "HSE06 bands of the doped cell in VASP (32 atoms): 1,299 s on 32 vCPUs (Intel Xeon).", "HSE06 bands of the undoped cell in VASP (32 atoms): 1,383 s on 32 vCPUs (AMD EPYC).", "HSE06 bands of the undoped cell with carriers in a uniform background in VASP (32 atoms): 1,270 s on 32 vCPUs (AMD EPYC)."]}